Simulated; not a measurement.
{"formula": "La12Ag5In", "space_group": "Immm", "property": "Bader charges", "method": {"name": "r²SCAN, with Bader's analysis of the density", "program": "our DFT code", "known_error": "In our tests on over 100 crystals, our DFT code's and VASP's mean charges of an element differed by 0.01 e in the median, and by about 0.3 e at most, in perchlorates, where our DFT code's match a calculation with all the electrons."}, "notes": ["Sites are numbered by element in the order of the structure's list, and are given only where an element's atoms differ by 0.05 e or more.", "A Bader charge is not an oxidation state: in a salt it's usually smaller, and in an alloy it also counts how the atoms share the space.", "Our own script averages the atoms' charges, and gives any maximum of the density on a bond between two like atoms of a non-metal or metalloid to those atoms.", "Electrons between the atoms, as in an electride, count as an atom's unless the density has a maximum there."], "caution": "The crystal's structure or ground state is in some doubt; see the notes after the results.", "structure": {"cell": {"a": 10.288, "b": 10.424, "c": 10.767}, "sites": [["La", "8l", 0, 0.282, 0.3265], ["La", "8m", 0.1933, 0, 0.2453], ["La", "8n", 0.1747, 0.2713, 0], ["Ag", "2a", 0, 0, 0], ["Ag", "4e", 0.3586, 0, 0], ["Ag", "4j", 0.5, 0, 0.3697], ["In", "2c", 0.5, 0.5, 0]], "relaxed_in": "r²SCAN", "starting_structure": "a calculated one from the Alexandria database"}, "values": {"mean_charges_e": {"La": 0.76, "Ag": -1.43, "In": -1.92}, "charges_of_unlike_sites_e": {"La1": 0.78, "La2": 0.68, "La3": 0.81, "Ag1": -1.56, "Ag2": -1.35, "Ag3": -1.45}, "mean_basin_volumes_Å3": {"La": 31.4, "Ag": 31.5, "In": 43.3}}, "ground_state": {"method": "r²SCAN", "program": "our DFT code", "energy_above_hull_meV_per_atom": 38, "magnetic_order": "ferromagnetic", "kind_of_order_is_decided_in_this_method": false}, "notes_on_the_results": {"notes": ["The remaining notes are on the crystal's structure and ground state.", "The magnetic order is undecided, since the lowest states are too close to rank with confidence. DFT often gives a metal weak moments that the real one lacks, so this one's may not be real."]}, "run_times": {"this_property": ["Our DFT code, r²SCAN single point with Bader charges (18 atoms, 192 k-points, spin-polarised): 2.8 min on 16 vCPUs (Intel Xeon)."]}}